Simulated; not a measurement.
{"formula": "C12H23NO6", "space_group": "P1", "property": "refractive index and optical absorption", "method": {"name": "r²SCAN+rVV10 by independent particles, moved to HSE06's gap, without excitons, local fields, phonons or spin–orbit coupling", "program": "dft", "known_error": "In our tests on three crystals of molecules or rare-gas atoms the refractive index was 6 to 9% too high, partly because their relaxed cells are denser than the measured ones."}, "notes": ["The onsets rest on HSE06's gap, which is too narrow in such crystals, and leave out excitons, which lower a real edge and so take back much of that error, or reverse it. In our two tests, that gap lay 0.3 and 0.4 eV above the measured edge of absorption.", "The remaining notes are on the crystal's structure and ground state.", "In a crystal of molecules, the gap in r²SCAN+rVV10 was typically 35 to 45% narrower than by G₀W₀ in our tests."], "structure": {"cell": {"a": 5.723, "b": 7.646, "c": 8.489, "alpha": 71.27, "beta": 86.24, "gamma": 85.94}, "sites": [["C", "1a", 0, 0, 0], ["C", "1a", 0.014, 0.4862, 0.8862], ["C", "1a", 0.1794, 0.1764, 0.7284], ["C", "1a", 0.2033, 0.5688, 0.3499], ["C", "1a", 0.2195, 0.2365, 0.3655], ["C", "1a", 0.2895, 0.3738, 0.4471], ["C", "1a", 0.5517, 0.3658, 0.4696], ["C", "1a", 0.6906, 0.9134, 0.2403], ["C", "1a", 0.7432, 0.2409, 0.0434], ["C", "1a", 0.7512, 0.0343, 0.0647], ["C", "1a", 0.7915, 0.8492, 0.5186], ["C", "1a", 0.8824, 0.3248, 0.8774], ["H", "1a", 0.0193, 0.8794, 0.9578], ["H", "1a", 0.0155, 0.5736, 0.3325], ["H", "1a", 0.0293, 0.2301, 0.3718], ["H", "1a", 0.1268, 0.9859, 0.0954], ["H", "1a", 0.2351, 0.6656, 0.4158], ["H", "1a", 0.317, 0.5704, 0.9135], ["H", "1a", 0.2945, 0.098, 0.4257], ["H", "1a", 0.2942, 0.6129, 0.2276], ["H", "1a", 0.2788, 0.2816, 0.2345], ["H", "1a", 0.3988, 0.8385, 0.8551], ["H", "1a", 0.5058, 0.9406, 0.274], ["H", "1a", 0.5924, 0.466, 0.5295], ["H", "1a", 0.5663, 0.3032, 0.0405], ["H", "1a", 0.6171, 0.693, 0.9037], ["H", "1a", 0.6168, 0.2281, 0.5424], ["H", "1a", 0.6418, 0.4032, 0.3467], ["H", "1a", 0.6091, 0.8741, 0.5582], ["H", "1a", 0.6272, 0.0095, 0.9821], ["H", "1a", 0.7117, 0.7666, 0.2487], ["H", "1a", 0.7646, 0.3775, 0.7742], ["H", "1a", 0.8258, 0.7006, 0.5398], ["H", "1a", 0.8328, 0.2609, 0.1455], ["H", "1a", 0.909, 0.8929, 0.5932], ["O", "1a", 0.1595, 0.341, 0.6097], ["O", "1a", 0.2383, 0.4538, 0.9054], ["O", "1a", 0.314, 0.0464, 0.7189], ["O", "1a", 0.4506, 0.7166, 0.931], ["O", "1a", 0.8387, 0.9525, 0.3501], ["O", "1a", 0.9096, 0.6336, 0.8818], ["N", "1a", 0.0316, 0.169, 0.8599]], "relaxed_in": "r²SCAN+rVV10", "starting_structure": "a measured one from the Crystallography Open Database"}, "values": {"refractive_index_at_long_wavelengths": 1.55, "electronic_permittivity": 2.4, "refractive_index_at_589_nm": 1.56, "refractive_index_at_589_nm_by_polarisation": {"at 41° from c": 1.52, "at 54° from c": 1.57, "at 45° from b": 1.6}, "birefringence_at_long_wavelengths": 0.069, "birefringence_at_589_nm": 0.073, "abbe_number": 66, "onset_of_direct_absorption_at_1_per_μm_eV": 6.26, "onset_above_band_gap_eV": 0.05, "onset_of_direct_absorption_at_10_per_μm_eV": 7.09, "direct_absorption_at_589_nm_per_μm": 0, "efficiency_of_an_ideal_solar_cell_0.5_μm_thick_by_direct_absorption_percent": 0.0}, "ground_state": {"method": "r²SCAN+rVV10", "program": "dft", "energy_above_hull_meV_per_atom": 129, "magnetic_order": "none"}, "notes_on_the_results": {"notes": ["Every transition is moved up by 1.22 eV, which makes the least direct gap 6.22 eV, as in HSE06. That is also its band gap, to within 0.02 eV.", "The transition across r²SCAN+rVV10's least direct gap, at Γ, is weak: its Kane energy 2|p|²/m is 0.03 eV, as a mean over polarisations. The first transition at that point whose mean Kane energy is 1 eV or more lies 2.07 eV higher.", "Some polarisation reaches 1 per μm at 6.22 eV, and at 7.17 eV all of them do, a spread of 0.95 eV. The first polarisation lies at 30° from c and the last at 30° from b, 89° apart. In between, the strongest absorption falls back to 0.00 per μm, at 6.52 eV.", "Up to 13 eV, the mean ε₂, smoothed by 0.1 eV, has peaks of 1.0 at 7.3 eV, 1.6 at 8.3 eV and 1.1 at 8.8 eV.", "The remaining notes are on the crystal's structure and ground state.", "Its volume ends 6% smaller than in the measured structure from which it began. The calculation leaves out thermal and zero-point expansion."]}, "run_times": {"this_property": ["HSE06 single point with band energies (42 atoms, 18 k-points, bands at 6 k-points): 39 s on 16 vCPUs (Intel Xeon).", "r²SCAN+rVV10 single point with independent-particle optics (42 atoms, 54 k-points, 148 bands, k·p interpolation between the k-points): 23 s on 16 vCPUs (AMD EPYC).", "r²SCAN+rVV10 single point with independent-particle optics (42 atoms, 54 k-points, 1 k-point for the optics, 65 empty bands): 47 s on 16 vCPUs (Intel Xeon).", "Together these used 29 vCPU-minutes."]}}